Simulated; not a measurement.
{"formula": "AgCuF4", "space_group": "I4/mcm", "property": "electric field gradients and quadrupole couplings", "method": {"name": "r²SCAN+U (U = 3 eV on Cu)", "program": "dft", "known_error": "In our tests on 74 crystals, none a known magnet or with a U, 83 quadrupole couplings lay typically 10% from the measured ones, but small ones can be far off, and in four salts with nearly degenerate d orbitals Fe's Mössbauer splittings were mostly 1.6 to 3 times too large."}, "notes": ["The gradients are for atoms at rest. Vzz is the tensor's principal value of largest size. A coupling is the size of eQVzz/h, for the isotope's tabulated quadrupole moment Q (Stone, IAEA, INDC(NDS)-0833, 2021).", "The gradients are those of the magnetic state, whose order, uneven filling of the orbitals or slight distortion can give a site a gradient or an asymmetry that the structure's symmetry forbids. Where it makes a site's atoms differ, the largest is given. An NQR line leaves out the hyperfine field of that order, which would split it.", "The remaining notes are on the crystal's structure and ground state.", "r²SCAN+U can choose the wrong magnetic order, or give one to a crystal that really has none."], "caution": "Some of these results are doubtful; see the notes after them.", "values": {"sites": {"Ag": {"Vzz_1e21_V_per_m2": 9.66, "asymmetry": 0.0}, "Cu": {"Vzz_1e21_V_per_m2": -17.0, "asymmetry": 0.05, "Vzz_axis": "at right angles to c", "isotope": "63Cu", "quadrupole_coupling_size_MHz": 90.6, "highest_NQR_line_MHz": 45.3}, "F": {"Vzz_1e21_V_per_m2": -9.73, "asymmetry": 0.79}}}, "structure": {"cell": {"a": 5.32, "c": 10.309}, "sites": [["Ag", "4a", 0, 0, 0.25], ["Cu", "4d", 0, 0.5, 0], ["F", "16l", 0.1808, 0.6808, 0.1253]], "relaxed_in": "r²SCAN+U (U = 3 eV on Cu)", "starting_structure": "a calculated one from the Open Quantum Materials Database"}, "ground_state": {"method": "r²SCAN+U", "program": "dft", "energy_above_hull_meV_per_atom": 93, "magnetic_order": "ferrimagnetic", "kind_of_order_is_decided_in_this_method": false}, "notes_on_the_results": {"notes": ["Among the atoms of Cu, Vzz lies along 2 different directions.", "By Löwdin's projections, Cu's d orbitals hold 9.14 electrons, and dxy + dx²−y² − (dxz + dyz)/2 − dz² is −0.76, with z along the axis of Vzz. These counts move charge from anions to cations, so they compare only between sites with like neighbours, and to about 0.03 electron. A positive imbalance makes Vzz more positive, but uneven p orbitals, which aren't counted, often outweigh it.", "At Ag and F, a coarser mesh of k-points may change the gradient by up to a quarter, or by 0.04 × 10²¹ V/m² where it is small.", "The remaining notes are on the crystal's structure and ground state.", "The magnetic order is undecided, since the lowest states are too close to rank with confidence.", "The electrons with a U may settle in several states, and this is the lowest that a search found in this cell.", "The crystal comes out as a metal with its U, which suits insulators: a U favours moments, and an order of charges or orbitals that would open a gap can be missed."]}, "run_times": {"this_property": ["r²SCAN+U single point with electric field gradients, 2 runs (12 atoms, spin-polarised): 19 s (600 k-points) and 35 s (1,600 k-points) on 16 vCPUs (AMD EPYC).", "r²SCAN+U single point (12 atoms, 600 k-points, spin-polarised): 20 s on 16 vCPUs (AMD EPYC).", "Together these used 20 vCPU-minutes."]}}